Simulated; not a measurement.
{"formula": "NpIBr6", "space_group": "C2/m", "property": "refractive index and optical absorption", "method": {"name": "r²SCAN+rVV10 by independent particles, moved to HSE06's gap, without excitons, local fields, phonons or spin–orbit coupling", "program": "dft", "known_error": "We have no test on magnets, and in our tests on 54 other crystals with direct gaps over 1.2 eV, it missed the refractive index measured below the gap by 3% on average."}, "notes": ["Spin–orbit coupling, which is left out, splits a partly filled f shell, and may change the gap and this spectrum markedly.", "The onsets share the error of HSE06's gap. We have no test on such magnets, and in our tests on four magnetic dioxides of actinides HSE06 missed the measured gap by 0.3 eV on average.", "The remaining notes are on the crystal's structure and ground state.", "A partly filled 5f shell has several states in r²SCAN, and a calculation can end in one that is up to 0.1 eV per atom above the lowest, with another gap and another ranking of the magnetic orders.", "The ground state's moments on neptunium are the spins alone, without the orbital moments that spin–orbit coupling brings. The real moments on neptunium, and their order, may be quite different, or they may vanish.", "r²SCAN puts the filled 5f levels of neptunium too high and the empty ones too low, so the real gap may be much wider than r²SCAN's, as it was by 1.5 to 2 eV in our tests of three dioxides.", "With spin–orbit coupling a gap in r²SCAN+rVV10 is usually too narrow, so it needn't be nearer the real one than the gap without.", "r²SCAN+rVV10 can choose the wrong magnetic order, or give one to a crystal that really has none."], "structure": {"cell": {"a": 6.926, "b": 11.285, "c": 8.528, "beta": 109.75}, "sites": [["Np", "2a", 0, 0, 0], ["I", "2d", 0, 0.5, 0.5], ["Br", "4i", 0.4285, 0, 0.1683], ["Br", "8j", 0.0473, 0.1637, 0.7968]], "relaxed_in": "r²SCAN+rVV10", "starting_structure": "a calculated one from the Alexandria database"}, "values": {"refractive_index_at_long_wavelengths": 2.19, "electronic_permittivity": 4.78, "refractive_index_at_589_nm": 2.49, "refractive_index_at_589_nm_by_polarisation": {"nearly perpendicular to the bc plane": 2.02, "along b": 2.45, "at 3° from c": 2.93}, "birefringence_at_long_wavelengths": 0.612, "birefringence_at_589_nm": 0.914, "abbe_number": null, "onset_of_direct_absorption_at_1_per_μm_eV": 1.69, "onset_above_band_gap_eV": 0.01, "onset_of_direct_absorption_at_10_per_μm_eV": 2.13, "direct_absorption_at_589_nm_per_μm": 8.4, "efficiency_of_an_ideal_solar_cell_0.5_μm_thick_by_direct_absorption_percent": 28.2}, "ground_state": {"method": "r²SCAN+rVV10", "program": "dft", "energy_above_hull_meV_per_atom": 62, "magnetic_order": "antiferromagnetic"}, "notes_on_the_results": {"notes": ["Every transition is moved up by 0.65 eV, which makes the least direct gap 1.69 eV, as in HSE06. That is also its band gap, to within 0.02 eV.", "The transition across r²SCAN+rVV10's least direct gap is weak: its Kane energy 2|p|²/m is 0.04 eV, as a mean over polarisations. That is summed over the 2 transitions within about 0.03 eV of the lowest. The first transition at that point whose mean Kane energy is 1 eV or more lies 1.92 eV higher.", "The polarisations' onsets lie close together: their spread, from where one reaches 1 per μm to where all do, is 0.04 eV.", "Up to 9 eV, the mean ε₂, smoothed by 0.1 eV, has 6 peaks, of which the lowest in energy and the most prominent are 2.2 at 2.5 eV, 5.6 at 3.7 eV, 2.7 at 5.8 eV and 2.3 at 7.1 eV.", "Light of 589 nm lies above the direct gap, so the index there is the real part of a complex one, which we haven't tested and which can change fast with the wavelength. The mean index doesn't rise from 656 nm to 486, where it is 2.37 and 2.09, so it has no Abbe number.", "Sunlight (AM1.5G) offers 23.0 mA/cm² above the band gap of 1.68 eV, of which a film 500 nm thick on a mirror, with no reflection at its front, absorbs 22.2. With only the radiative loss of a perfect absorber with that gap, a film's efficiency would be 28.2%.", "In a magnet one shift for all transitions is crude, and those within an ion's own shell, which colour many such crystals, are missing. Local fields would lower the index and the absorption most for light polarised perpendicular to its chains. With Np, spin–orbit coupling could lower the edge by anything from almost nothing to about 1.2 eV, and no value from this spectrum is corrected for that. If p, d or f levels of Np and I form a band edge, spin–orbit coupling mixes them, which can brighten a weak or forbidden transition, though not one that parity forbids. r²SCAN+rVV10 misplaces the f levels of Np, so the transitions from or to them are unreliable."]}, "run_times": {"this_property": ["HSE06 single point with band energies (16 atoms, 12 k-points, bands at 6 k-points, spin-polarised): 11 min on 16 vCPUs (Intel Xeon).", "PBEsol+U single point, 2 runs (16 atoms, 9 k-points, spin-polarised): 27 to 29 s each on 4 vCPUs.", "PBEsol+U search for the lowest filling of the orbitals (16 atoms, 9 k-points, spin-polarised, light settings): 1.9 min on 4 vCPUs (Intel Xeon).", "HSE06 single point with band energies, with its SCF unconverged, 2 runs (16 atoms, 12 k-points, bands at 6 k-points, spin-polarised): 69 to 85 s each on 32 vCPUs (AMD EPYC).", "r²SCAN+rVV10 single point with independent-particle optics, 2 runs (16 atoms, 72 k-points, spin-polarised): 2.7 min (1 k-point for the optics, 53 empty bands) and 23 min (129 empty bands, k·p interpolation between the k-points) on 16 vCPUs (Intel Xeon).", "Together these used 11 vCPU-hours."]}}